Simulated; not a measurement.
{"formula": "Ca2Ni4RhGe3", "space_group": "P-4m2", "property": "plasma frequency and Fermi velocity", "method": {"name": "r²SCAN", "program": "The DFT code and BoltzTraP2 26.3.1", "known_error": "In our tests on 28 metals, its plasma frequencies missed the measured ones by 13% in the median and were mostly too high, most of all in the magnets Fe and FeSn, at 1.7 and 2.6 times the measured."}, "notes": ["BoltzTraP2 interpolated the bands from 315 irreducible k-points. The sums over the Fermi surface are at 300 K, without spin–orbit coupling. The plasma frequency is Drude's, unscreened. All electrons are taken to have one mean free path λ, which isn't calculated. Correlations that make electrons heavier are left out.", "These are the figures of the magnetic order that is given, and can change much with that order."], "caution": "The crystal's structure or ground state is in some doubt; see the notes after the results.", "values": {"plasma_frequency_eV": 4.15, "rms_fermi_velocity_1e5_m_per_s": 3.67, "resistivity_times_mean_free_path_1e-16_ohm_m2": 11.4, "lowest_plasma_frequency_eV": 2.38, "highest_plasma_frequency_eV": 4.8, "resistivity_times_mean_free_path_along_best_axis_1e-16_ohm_m2": 8.79, "resistivity_times_mean_free_path_along_worst_axis_1e-16_ohm_m2": 28.5, "spin_polarisation_of_current_percent": 17}, "structure": {"cell": {"a": 4.003, "c": 9.958}, "sites": [["Ca", "2g", 0, 0.5, 0.2501], ["Ni", "1a", 0, 0, 0], ["Ni", "1b", 0.5, 0.5, 0], ["Ni", "2g", 0, 0.5, 0.6381], ["Rh", "1c", 0.5, 0.5, 0.5], ["Ge", "1d", 0, 0, 0.5], ["Ge", "2g", 0, 0.5, 0.8735]], "relaxed_in": "r²SCAN", "starting_structure": "a calculated one from the Alexandria database"}, "ground_state": {"method": "r²SCAN", "program": "dft", "energy_above_hull_meV_per_atom": 89, "magnetic_order": "ferromagnetic", "kind_of_order_is_decided_in_this_method": false}, "notes_on_the_results": {"notes": ["The plasma frequency is 4.80 eV in the ab plane and 2.38 along c, with a root mean square of 4.15.", "The resistivity times λ is 8.79 × 10⁻¹⁶ Ω m² in the ab plane and 28.5 along c, with a harmonic mean of 11.4.", "The mean plasma frequency is 3.18 eV for the majority spin and 2.68 eV for the minority spin, which add in squares. In these sums the two spins have 0.38 and 0.40 states per eV and atom, with root-mean-square velocities of 4.00 and 3.31 × 10⁵ m/s. With one relaxation time, the current's spin polarisation is 17%, in favour of the majority spin.", "The remaining notes are on the crystal's structure and ground state.", "The magnetic order is undecided, since the lowest states are too close to rank with confidence. DFT often gives a metal weak moments that the real one lacks, so this one's may not be real."]}, "run_times": {"this_property": ["r²SCAN single point with band energies, 5 runs (10 atoms, 576 k-points, spin-polarised): from 18 s (bands at 56 k-points) to 67 s (bands at 320 k-points) on 16 vCPUs (AMD EPYC), summing to 3.6 min.", "BoltzTraP2, band interpolation and Boltzmann transport, 3 runs (10 atoms, 17 bands): from 7 s (56 irreducible k-points) to 8 s (315 irreducible k-points) on 4 vCPUs (Intel Xeon), summing to 22 s.", "Together these used 59 vCPU-minutes."]}}